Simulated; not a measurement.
{"formula": "MnPd5Pt2", "space_group": "Pbam", "property": "relaxed structure and formation energy", "method": {"name": "r²SCAN", "program": "dft", "known_error": "On magnetic metals in our tests, it missed measured formation enthalpies by 0.08 eV per atom and volumes by 2% on average. Its competing phases and elements may have used any of our builds. Put on one zero, their energies agreed within 0.13 meV per atom in nine of ten, but about one magnetic run in fifty ended in another state."}, "notes": ["A learned potential took the relaxation's first steps, and DFT finished it. No distortion of lower symmetry was looked for, except any that an order of spins or orbitals brings, so the crystal may be unstable against one.", "The values with spin–orbit coupling rest on a further run, with no atom moved and the spins started along c. All the others leave it out.", "The hull is built from a list of measured and predicted phases of these elements, in the same method. Most of those were relaxed by a learned potential and then loosely by DFT, which in a few left the potential's cell as it was.", "In our tests the cohesive energies of 22 transition metals missed by 0.4 eV per atom on average, and a compound carries its elements' errors in proportion.", "The states at the Fermi level are averaged over about 0.1 eV.", "A label such as Pd1 counts that element's sites, in the structure's order.", "The formation energy is relative to antiferromagnetic δ-Mn (lower in r²SCAN than its usual form), fcc Pd (ferromagnetic in r²SCAN, unlike the real metal; the moments lower that metal by about 10 meV per Pd atom) and fcc Pt.", "Our list of phases has no other structure of this formula, so none was compared.", "r²SCAN can give a metal moments that are too large, or that the real one lacks, and can choose the wrong order."], "structure": {"cell": {"a": 5.506, "b": 11.045, "c": 3.929}, "sites": [["Mn", "2a", 0, 0, 0], ["Pd", "2c", 0, 0.5, 0], ["Pd", "4g", 0.0082, 0.2465, 0], ["Pd", "4h", 0.244, 0.8762, 0.5], ["Pt", "4h", 0.2538, 0.124, 0.5]], "relaxed_in": "r²SCAN", "before_relaxation": {"source": "a calculated one from the Alexandria database", "space_group": "Pbam", "cell": {"a": 5.576, "b": 11.2, "c": 3.913}, "sites": [["Mn", "2a", 0, 0, 0], ["Pd", "2c", 0, 0.5, 0], ["Pd", "4g", 0.0035, 0.2459, 0], ["Pd", "4h", 0.2469, 0.8766, 0.5], ["Pt", "4h", 0.2495, 0.1232, 0.5]]}}, "values": {"formation_energy_eV_per_atom": -0.228, "energy_above_hull_meV_per_atom": 11, "cohesive_energy_eV_per_atom": 4.61, "band_gap_eV": 0.0, "states_at_fermi_level_per_eV_per_atom": 1.23, "unenhanced_sommerfeld_coefficient_mJ_per_K2_per_mol_of_atoms": 2.9, "density_g_per_cm3": 13.58, "volume_Å3_per_atom": 14.93, "magnetic_order": "antiferromagnetic", "kind_of_order_is_decided_in_this_method": true, "net_moment_μB_per_formula_unit": 0.0, "formation_energy_with_spin_orbit_eV_per_atom": -0.228, "band_gap_with_spin_orbit_eV": 0.0, "states_at_fermi_level_with_spin_orbit_per_eV_per_atom": 1.16, "dimensions_of_bonding": 3, "is_polar": false, "nearest_neighbours_Å": {"Mn–Pd": 2.72, "Pd–Pt": 2.74}, "neighbours": {"Mn": "8 Pd (2 at 2.72, 4 at 2.74 and 2 at 2.75 Å) and 4 Pt at 2.77 Å [cuboctahedron]", "Pd1": "4 Pt at 2.75 Å, 2 Mn at 2.75 Å and 6 Pd (4 at 2.78 and 2 at 2.80 Å) [cuboctahedron]", "Pd2": "1 Mn at 2.72 Å, 4 Pt (2 at 2.74 and 2 at 2.80 Å) and 7 Pd at 2.75 to 2.80 Å [cuboctahedron]", "Pd3": "4 Pt (2 at 2.74, 1 at 2.77 and 1 at 2.79 Å), 2 Mn at 2.74 Å and 6 Pd (2 at 2.76, 2 at 2.78 and 2 at 2.79 Å) [cuboctahedron]", "Pt": "10 Pd at 2.74 to 2.80 Å and 2 Mn at 2.77 Å [cuboctahedron]"}, "shortest_distances_of_other_pairs_Å": {"Pt–Pt": 3.85, "Mn–Mn": 3.93}, "lowest_mixture_of_other_formulas": [{"formula": "MnPd4Pt", "space_group": "Cmmm", "share_of_atoms": 0.375, "formation_energy_eV_per_atom": -0.294, "structure_is_by_analogy": true}, {"formula": "Pd", "share_of_atoms": 0.375}, {"formula": "MnPt3", "space_group": "Pm-3m", "share_of_atoms": 0.25, "formation_energy_eV_per_atom": -0.515, "structure_is_from": "the Materials Project"}], "energy_above_that_mixture_meV_per_atom": 11}, "notes_on_the_results": {"notes": ["The relaxed crystal is itself among the listed phases, one from Alexandria."]}, "run_times": {"relaxation_and_ground_state": ["The learned potential PET-OMat, first guess at the structure, which DFT may not use (16 atoms): 12 s on 4 vCPUs (AMD EPYC).", "r²SCAN single point (16 atoms, 32 k-points, spin-polarised): 33 s on 4 vCPUs (Intel Xeon).", "r²SCAN single point, 16 runs (spin-polarised): from 9 s (16 atoms, 180 k-points, light settings) to 3.5 min (32 atoms, 216 k-points) on 16 vCPUs, summing to 11 min.", "r²SCAN relaxation, 3 runs (spin-polarised): from 19 s (16 atoms, 180 k-points, 4 steps) to 61 s (32 atoms, 90 k-points, 5 steps) on 16 vCPUs (AMD EPYC), summing to 1.7 min.", "r²SCAN single point with band energies (32 atoms, 216 k-points, bands at 120 k-points, spin-polarised): 6.8 min on 16 vCPUs (Intel Xeon).", "r²SCAN single point with density of states (32 atoms, 48 k-points, 384-point k-mesh for the density of states, spin-polarised): 1.8 min on 16 vCPUs (AMD EPYC).", "r²SCAN+SOC single point with density of states (32 atoms, 48 k-points, 384-point k-mesh for the density of states): 6.0 min on 16 vCPUs (AMD EPYC).", "Together these used 7.4 vCPU-hours."]}}